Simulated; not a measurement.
{"material": "amorphous SiO₂/largely crystalline HfO₂ with an oxide layer of 50% La and 50% Ta", "family": "dipole layers between amorphous silica and largely crystalline hafnia", "design": {"dopant": "La", "codopant": "Ta", "share": 50}, "added_cations_1e14_per_cm2": {"La": 3.63, "Ta": 3.63}, "method": "Learned potentials made this structure. NEP89 quenched the two films, and PET-MAD relaxed them, and then, with every mass set to 25 u, melted the middle of the stack at 5000 K, held it at 3200 K for 4.5 ps, cooled it to 1400 K in 9 ps and then to 100 K, and relaxed it. r²SCAN at 500 eV (PAW, Γ point, dipole correction) then relaxed it for up to 12 steps, towards 0.12 eV/Å. Atoms tagged 0 stayed where the potentials put them, and those tagged 2 moved as one body. The undoped stacks' and crystalline oxides' values were calculated beforehand in the DFT code, with the same PAW files. A threshold shift is the vacuum step of a blank, which is the same stack with a layer of HfO₂, less this stack's.", "check_against_measurements": "This method missed its check: for six elements, differences between mean shifts were 0.32 V off, where 0.25 was allowed and predicting no change gives 0.44. That supports a large change's direction, and not its size. The other quantities are unchecked.", "limits": "There is no silicon channel, gate metal or fixed charge, and the layer was put at the interface by hand. The potentials have no explicit long-range electrostatics. PET-MAD's energies favour large dipoles more than r²SCAN's do, so it probably exaggerates differences between layers. The slab's free faces can set its gap. The melt's height is fixed by an assumed volume for each oxide, which the added thickness mostly repeats.", "note": "This is one small glass. Its step scatters from glass to glass by 0.6 to 1.2 V, depending on the layer, so only the mean of many is a prediction. A state's shares are as the DFT code divides it among the atoms, and another division would give other shares.", "zero_of_the_shifts": "The blank only adds HfO₂ to HfO₂, which should shift nothing, yet its vacuum step lies 0.26 ± 0.05 V from that of the stack with no layer, for an unknown cause. So the zero of these shifts is unsure by about that much, and those from the blank were mostly more negative than the measured ones.", "threshold_shift_of_all_cells_V": {"mean": -0.384, "standard_error": 0.066, "cells": 128, "mean_from_the_stack_with_no_layer": -0.119}, "r2SCAN": {"vacuum_step_hafnia_less_silica_eV": -1.233, "slab_gap_eV": 4.085, "highest_filled_state_shares": {"Si": 0.02, "O": 0.95, "Hf": 0.0, "Ta": 0.01, "La": 0.01}, "lowest_empty_state_shares": {"Si": 0.0, "O": 0.39, "Hf": 0.15, "Ta": 0.44, "La": 0.02}, "threshold_shift_V": -0.368, "largest_force_left_eV_per_angstrom": 1.043, "dopants": {"La": {"effective_coordination_number": 6.31, "oxygen_bond_angstrom": 2.471, "share_of_its_oxygens_on_Si": 0.09, "share_of_its_oxygens_on_Hf": 0.64}, "Ta": {"effective_coordination_number": 4.5, "oxygen_bond_angstrom": 1.914, "share_of_its_oxygens_on_Si": 0.24, "share_of_its_oxygens_on_Hf": 0.41}}, "Si_O_Si_bridges": 45, "oxygens_on_one_Si": 6, "O_O_bonds": 0}, "structure_from_the_learned_potentials": {"cell_angstrom": [10.5, 10.5, 30.0], "elements": "Si Si Si Si O Si O O O O O O O O Si O Si O O O O Si Si O Si O Si Si O Si O Si O O Si O O Si Si O Si O O O Si O Si O O O O O O O O Si O O O Si O O O O O O Si O O O Si O O O O Hf Hf Hf O O Hf O Hf O Hf O O Hf O O Hf Hf O O Hf Hf O O Hf Hf O O O O Hf O O Hf O Hf O O Hf O O O O O O O Hf O O O O Hf Hf O O O O O Hf Hf O O O O O O O O Hf Hf O O O O O Ta O O O O O O O O O Ta Ta La La La O O Ta La", "tags": "101101010100101010011001100100000010100100011100110111110010110101011110122222222111122111122121111111221112212121212212111211212211122212122222111111111111111111111111", "positions_angstrom": [[5.466, 9.901, 11.851], [0.029, 0.477, 6.44], [3.938, 1.834, 11.83], [1.396, 1.094, 10.107], [0.359, 4.674, 5.801], [9.339, 2.544, 11.181], [9.82, 3.483, 7.823], [8.658, 1.255, 11.929], [0.684, 6.24, 8.011], [7.013, 9.748, 12.177], [0.181, 1.954, 5.789], [3.672, 9.9, 8.092], [10.001, 7.486, 10.413], [10.15, 7.222, 5.812], [4.433, 3.955, 9.724], [7.643, 7.976, 5.89], [10.29, 6.21, 9.402], [6.54, 6.491, 7.688], [8.519, 3.264, 5.52], [5.202, 10.255, 10.272], [10.49, 6.996, 13.252], [5.299, 6.483, 8.7], [2.772, 0.63, 7.491], [3.386, 4.421, 14.945], [8.431, 10.185, 11.574], [7.267, 3.893, 7.742], [9.726, 9.904, 8.961], [2.044, 5.32, 11.234], [4.418, 3.445, 8.191], [9.18, 8.419, 6.316], [9.658, 9.838, 5.641], [4.358, 3.107, 6.621], [4.987, 6.878, 5.609], [2.139, 1.494, 8.719], [2.492, 3.737, 13.808], [1.559, 10.446, 6.649], [4.665, 8.553, 12.289], [0.732, 6.16, 6.381], [6.57, 6.749, 6.1], [5.123, 7.938, 9.339], [3.713, 6.039, 6.272], [9.44, 8.628, 7.936], [3.912, 6.239, 7.876], [4.769, 2.715, 10.735], [4.207, 9.259, 9.468], [2.698, 6.75, 11.623], [8.556, 4.02, 8.697], [9.779, 0.637, 7.885], [4.856, 0.714, 12.576], [8.207, 6.982, 12.547], [2.232, 6.563, 5.879], [0.296, 2.182, 10.602], [5.435, 5.256, 9.769], [9.562, 9.252, 12.222], [8.39, 3.111, 10.009], [9.63, 7.621, 12.03], [7.074, 5.351, 5.449], [8.817, 5.601, 9.02], [1.834, 7.978, 16.094], [9.993, 3.36, 6.212], [0.635, 5.293, 10.444], [2.58, 1.156, 11.228], [3.708, 4.437, 5.924], [0.591, 10.18, 9.845], [3.584, 1.677, 6.532], [1.831, 4.605, 12.647], [7.146, 3.866, 6.118], [3.003, 4.474, 10.254], [2.928, 8.97, 10.436], [8.463, 10.039, 9.955], [3.09, 8.282, 11.91], [5.812, 2.971, 5.887], [6.58, 3.036, 19.724], [0.733, 6.609, 24.498], [7.736, 6.609, 24.491], [4.236, 10.49, 23.02], [5.985, 2.655, 24.121], [7.735, 10.492, 23.022], [5.985, 4.125, 22.728], [9.488, 6.654, 22.535], [9.484, 2.654, 24.127], [4.131, 7.772, 20.497], [4.025, 8.804, 18.719], [1.166, 2.555, 20.049], [0.254, 7.378, 17.505], [5.987, 6.653, 22.535], [9.486, 4.126, 22.737], [4.837, 4.085, 19.251], [9.029, 6.314, 18.28], [4.37, 5.306, 20.917], [9.215, 9.55, 19.91], [7.736, 5.24, 23.018], [7.731, 3.802, 24.548], [0.793, 5.622, 20.839], [0.736, 5.242, 23.023], [0.571, 1.978, 15.973], [4.063, 2.349, 19.976], [8.673, 9.421, 17.998], [0.99, 3.862, 18.416], [2.544, 1.007, 20.256], [7.249, 2.269, 16.698], [4.286, 0.054, 20.932], [2.482, 1.406, 22.538], [2.484, 9.378, 22.737], [9.764, 2.105, 20.507], [0.435, 0.203, 20.797], [1.982, 2.584, 17.281], [0.733, 10.492, 23.024], [5.987, 1.402, 22.538], [6.153, 7.028, 20.431], [2.482, 6.656, 22.54], [4.951, 3.878, 17.265], [4.235, 5.241, 23.019], [6.021, 5.808, 18.8], [4.237, 6.607, 24.493], [8.105, 7.979, 20.541], [9.484, 9.377, 22.732], [4.236, 3.8, 24.546], [2.428, 7.436, 18.643], [5.986, 9.374, 22.731], [5.902, 1.266, 20.402], [7.753, 0.308, 20.919], [7.66, 5.5, 20.93], [0.735, 1.36, 24.498], [0.985, 5.599, 17.29], [9.395, 6.311, 20.314], [2.485, 2.654, 24.124], [9.252, 1.702, 14.936], [7.734, 9.051, 24.548], [0.732, 9.052, 24.549], [0.007, 8.022, 19.504], [2.861, 4.815, 18.937], [2.659, 6.358, 20.347], [2.484, 7.905, 24.125], [4.236, 9.049, 24.547], [0.736, 3.802, 24.551], [0.737, 10.5, 15.544], [7.736, 1.359, 24.497], [6.032, 8.545, 19.115], [4.234, 1.358, 24.492], [2.485, 4.127, 22.734], [9.485, 1.405, 22.541], [5.986, 7.903, 24.121], [9.484, 7.903, 24.121], [4.571, 7.904, 17.006], [7.084, 6.738, 14.996], [10.008, 3.22, 17.148], [6.602, 2.841, 14.035], [9.059, 1.201, 18.917], [8.796, 6.516, 14.391], [2.265, 8.948, 13.148], [2.765, 10.368, 18.716], [3.586, 2.719, 13.14], [6.903, 10.045, 16.117], [9.279, 3.576, 12.419], [9.502, 7.477, 15.875], [6.015, 0.561, 18.511], [1.299, 2.862, 14.428], [8.843, 4.66, 14.934], [2.158, 9.473, 15.008], [8.408, 3.045, 14.05], [4.897, 2.3, 15.578], [3.376, 5.965, 16.71], [6.996, 7.811, 17.054], [3.542, 0.062, 15.426], [9.582, 3.962, 19.671], [7.542, 0.572, 17.455], [7.94, 4.141, 17.947]]}, "structure_after_r2SCAN": {"cell_angstrom": [10.5, 10.5, 30.0], "elements": "Si Si Si Si O Si O O O O O O O O Si O Si O O O O Si Si O Si O Si Si O Si O Si O O Si O O Si Si O Si O O O Si O Si O O O O O O O O Si O O O Si O O O O O O Si O O O Si O O O O Hf Hf Hf O O Hf O Hf O Hf O O Hf O O Hf Hf O O Hf Hf O O Hf Hf O O O O Hf O O Hf O Hf O O Hf O O O O O O O Hf O O O O Hf Hf O O O O O Hf Hf O O O O O O O O Hf Hf O O O O O Ta O O O O O O O O O Ta Ta La La La O O Ta La", "tags": "101101010100101010011001100100000010100100011100110111110010110101011110122222222111122111122121111111221112212121212212111211212211122212122222111111111111111111111111", "positions_angstrom": [[5.434, 9.871, 11.842], [0.029, 0.477, 6.44], [3.953, 1.815, 11.772], [1.383, 1.108, 10.108], [0.359, 4.674, 5.801], [9.348, 2.561, 11.249], [9.82, 3.483, 7.823], [8.679, 1.214, 11.93], [0.684, 6.24, 8.011], [6.986, 9.726, 12.152], [0.181, 1.954, 5.789], [3.672, 9.9, 8.092], [10.089, 7.552, 10.273], [10.15, 7.222, 5.812], [4.422, 3.954, 9.722], [7.643, 7.976, 5.89], [10.294, 6.201, 9.372], [6.54, 6.491, 7.688], [8.519, 3.264, 5.52], [5.164, 10.241, 10.271], [10.447, 6.876, 13.022], [5.299, 6.483, 8.7], [2.772, 0.63, 7.491], [3.19, 4.352, 14.89], [8.405, 10.164, 11.548], [7.267, 3.893, 7.742], [9.726, 9.904, 8.961], [1.991, 5.272, 11.247], [4.418, 3.445, 8.191], [9.18, 8.419, 6.316], [9.658, 9.838, 5.641], [4.358, 3.107, 6.621], [4.987, 6.878, 5.609], [2.139, 1.494, 8.719], [2.387, 3.601, 13.734], [1.559, 10.446, 6.649], [4.613, 8.524, 12.255], [0.732, 6.16, 6.381], [6.57, 6.749, 6.1], [5.165, 7.945, 9.318], [3.713, 6.039, 6.272], [9.44, 8.628, 7.936], [3.912, 6.239, 7.876], [4.789, 2.683, 10.678], [4.21, 9.232, 9.442], [2.66, 6.692, 11.672], [8.556, 4.02, 8.697], [9.779, 0.637, 7.885], [4.828, 0.689, 12.555], [8.18, 6.917, 12.174], [2.232, 6.563, 5.879], [0.298, 2.192, 10.635], [5.42, 5.257, 9.771], [9.536, 9.214, 12.168], [8.428, 3.157, 10.055], [9.636, 7.608, 11.854], [7.074, 5.351, 5.449], [8.817, 5.601, 9.02], [1.922, 7.957, 15.731], [9.993, 3.36, 6.212], [0.606, 5.275, 10.419], [2.588, 1.127, 11.205], [3.708, 4.437, 5.924], [0.581, 10.195, 9.849], [3.584, 1.677, 6.532], [1.69, 4.488, 12.611], [7.146, 3.866, 6.118], [2.995, 4.454, 10.281], [2.907, 8.866, 10.335], [8.44, 10.042, 9.928], [3.042, 8.248, 11.831], [5.812, 2.971, 5.887], [6.795, 3.199, 19.309], [0.975, 6.719, 23.977], [7.979, 6.719, 23.97], [4.478, 10.6, 22.499], [6.227, 2.764, 23.6], [7.978, 10.602, 22.501], [6.228, 4.235, 22.207], [9.73, 6.764, 22.014], [9.727, 2.764, 23.606], [4.414, 7.889, 20.136], [4.205, 8.99, 18.394], [1.296, 2.757, 19.845], [0.189, 7.532, 16.953], [6.229, 6.763, 22.014], [9.728, 4.235, 22.216], [5.048, 4.226, 18.808], [9.063, 6.488, 17.841], [4.599, 5.402, 20.44], [9.47, 9.712, 19.302], [7.978, 5.35, 22.497], [7.974, 3.912, 24.027], [1.01, 5.722, 20.276], [0.978, 5.352, 22.502], [0.691, 1.889, 16.04], [4.324, 2.45, 19.388], [8.919, 9.483, 17.356], [1.113, 4.09, 18.185], [2.738, 1.25, 19.69], [7.377, 2.536, 16.069], [4.503, 0.183, 20.356], [2.724, 1.515, 22.017], [2.727, 9.488, 22.216], [9.896, 2.174, 20.016], [0.623, 0.297, 20.261], [2.072, 2.475, 17.343], [0.976, 10.602, 22.503], [6.23, 1.512, 22.017], [6.398, 7.225, 19.947], [2.724, 6.766, 22.019], [5.176, 4.04, 16.839], [4.478, 5.351, 22.498], [6.163, 6.026, 18.31], [4.479, 6.717, 23.972], [8.352, 8.184, 20.064], [9.727, 9.486, 22.211], [4.478, 3.91, 24.025], [2.736, 7.59, 18.286], [6.228, 9.484, 22.21], [6.173, 1.354, 19.794], [8.097, 0.55, 20.35], [7.877, 5.669, 20.408], [0.977, 1.47, 23.977], [1.074, 5.813, 17.048], [9.604, 6.498, 19.834], [2.728, 2.764, 23.603], [9.273, 1.358, 15.09], [7.976, 9.161, 24.027], [0.974, 9.162, 24.028], [0.207, 8.151, 18.937], [3.063, 4.928, 18.495], [2.911, 6.485, 19.897], [2.726, 8.014, 23.604], [4.478, 9.159, 24.026], [0.978, 3.912, 24.03], [0.782, 10.368, 15.552], [7.978, 1.469, 23.976], [6.247, 8.8, 18.683], [4.477, 1.468, 23.972], [2.728, 4.237, 22.214], [9.727, 1.515, 22.02], [6.228, 8.013, 23.6], [9.727, 8.013, 23.6], [4.674, 8.187, 16.595], [6.952, 6.699, 14.604], [10.242, 3.489, 16.745], [6.61, 2.635, 13.576], [9.511, 1.263, 18.244], [8.648, 6.366, 14.016], [2.177, 9.047, 12.949], [2.884, 10.48, 18.249], [3.614, 2.76, 13.037], [7.048, 10.204, 15.521], [9.291, 3.471, 12.58], [9.378, 7.44, 15.393], [6.58, 0.842, 17.899], [1.343, 2.529, 14.329], [8.632, 4.588, 14.757], [2.241, 9.556, 14.81], [8.318, 2.785, 14.165], [4.953, 2.332, 15.33], [3.498, 6.166, 16.368], [7.014, 8.002, 16.553], [3.555, 0.244, 15.223], [9.723, 4.064, 19.228], [8.017, 0.711, 16.649], [8.059, 4.349, 17.518]]}, "run_times": ["melt and quench of 2 cells with the learned potential PET-MAD, 64 runs (168 atoms): 2,310 to 6,753 s each on 4 vCPUs (AMD EPYC, Intel Xeon).", "r²SCAN relaxation, 128 runs (168 atoms): 128 to 709 s each on 16 vCPUs (AMD EPYC, Intel Xeon).", "HSE06 single point, 4 runs (168 atoms): 451 to 754 s each on 16 vCPUs (AMD EPYC)."]}